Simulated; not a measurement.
{"formula": "CsAcSeS", "space_group": "R3m", "property": "effective masses", "method": {"name": "r²SCAN+rVV10 without spin–orbit coupling or phonons, as the bare bands' conductivity masses, averaged over each edge's carriers at 300 K", "program": "The DFT code and BoltzTraP2 26.3.1", "known_error": "In our tests against HSE06 with spin–orbit coupling, r²SCAN's mean masses were 8% off for the electrons of 12 semiconductors and 13% off for the holes of nine, which were mostly too light."}, "notes": ["A carrier's mass is the harmonic mean over directions.", "The distance to the next band is the least at one k-point, among the states within 0.1 eV of the edge.", "Spin–orbit coupling on its heavy atoms can change the masses markedly.", "Spin–orbit coupling splits a degenerate valence top, and can make the holes' density-of-states mass lighter.", "Coordinates of k are in the reciprocal axes of the conventional cell.", "The remaining notes are on the crystal's structure and ground state.", "The gap in r²SCAN+rVV10 is typically 20 to 30% too narrow, by our tests.", "With spin–orbit coupling a gap in r²SCAN+rVV10 is usually too narrow, so it needn't be nearer the real one than the gap without."], "structure": {"cell": {"a": 4.493, "c": 24.971}, "sites": [["Cs", "3a", 0, 0, 0], ["Ac", "3a", 0, 0, 0.1642], ["Se", "3a", 0, 0, 0.5674], ["S", "3a", 0, 0, 0.7696]], "relaxed_in": "r²SCAN+rVV10", "starting_structure": "a calculated one from the Alexandria database"}, "values": {"electron_mass_mₑ": 0.59, "electron_masses_by_direction_mₑ": {"in the ab plane": 0.53, "along c": 0.76}, "electron_density_of_states_mass_mₑ": 1.4, "effective_density_of_conduction_states_at_300_K_per_cm3": 4.1e+19, "conduction_bottom_at": "zone-boundary point k = (0, 0.5, 1)", "distance_to_the_next_conduction_band_eV": 1.78, "hole_mass_mₑ": 2.6, "hole_masses_by_direction_mₑ": {"in the ab plane": 1.8, "along c": 31}, "hole_density_of_states_mass_mₑ": 6.2, "effective_density_of_valence_states_at_300_K_per_cm3": 3.9e+20, "valence_top_at": "Γ", "distance_to_the_next_valence_band_eV": 0.0}, "ground_state": {"method": "r²SCAN+rVV10", "program": "dft", "energy_above_hull_meV_per_atom": 28, "magnetic_order": "none"}, "notes_on_the_results": {"notes": ["Two bands meet at the valence top, to within 5 meV."]}, "run_times": {"this_property": ["r²SCAN+rVV10 single point with band energies, 2 runs (4 atoms, 64 k-points): 26 s (bands at 50 k-points) and 45 s (bands at 255 k-points) on 4 vCPUs (Intel Xeon).", "r²SCAN+rVV10 single point with band energies, 3 runs (4 atoms, 64 k-points): from 14 s (bands at 288 k-points) to 24 s (bands at 320 k-points) on 16 vCPUs (Intel Xeon), summing to 60 s.", "BoltzTraP2, band interpolation and Boltzmann transport (4 atoms, 4 bands, 553 irreducible k-points): 6 s on 4 vCPUs (Intel Xeon).", "Together these used 21 vCPU-minutes."]}}